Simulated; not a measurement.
{"series": "H₂ molecules in amorphous In–Zn oxide (In:Zn = 2:1)", "what_changes": "the site", "about": "These values are gathered from the members' own records, and the series may have further members that aren't given here. A pair of members is compared in the methods that have both. The methods disagree on it if two put it in opposite orders, each by more than any stated margin, and it's otherwise too close to tell if one is within that margin. Signs are counted likewise. A percentage is null where the mean size is within the margin. Agreement between methods doesn't show that they're right.", "quantities": [{"quantity": "the formation energy at charge 0, where H₂ splits as it settles, in eV", "methods_and_checks": ["Plane-wave PAW DFT, in periodic amorphous cells of about 72 metal atoms that a learned potential quenched and r²SCAN relaxed. r²SCAN found the structures, and the hybrids are single points there. DD-PBE0 has 1/ε∞ of exact exchange, and HISS is a double range-separated hybrid. \"HSE06, relaxed\" is no single point, but has each structure converged again in HSE06. At each charge DFT relaxed starting structures about the site, and for a full shell that stayed there a learned potential proposed more. The lowest form at the site was taken, which needn't be the lowest in the cell. Where hops were searched, it then settled, step by step, into any lower minimum that it reaches with its electrons kept, either over less than 0.2 eV or, if that minimum is no hop away, by a way no higher than its lowest hop. Values are for the settled form unless they say otherwise. Only intact H₂ was searched, and a split pair may lie lower. Its turning is treated as a harmonic vibration, which is crude in a wide void. A formation energy has the Fermi level at the conduction edge, counts O from ½O₂ and H from ½H₂ at rest, and has Kumagai and Oba's correction for a charge's images. A level (q/q′) is the Fermi level at which those charges tie. Levels are counted from the same method's conduction edge in the perfect cell, with its atoms at rest, so a negative one is in the gap and a positive one in the band. A site that has no such form, as one that traps nothing, has no value. From each method's conduction edge, 29 levels lay on average 0.57 eV higher in r²SCAN than in the RPA with G₀W₀'s edge, and 0.40 higher in HSE06 (19 and 14% of G₀W₀'s gap). DD-PBE0's and HISS's differed from the RPA's by 2 and 5% of it (root mean squares), though their gaps are 17% wider. In a larger sample r²SCAN's offset from the RPA was about 60% greater in Ga₂O₃ than in In-rich films, and HSE06's 35% (from seven and eight levels), so both probably understate a fall in levels with Ga. Shallow forms may ionise in a larger cell, and are commonest in films with little Ga. We found no measured energy of H₂ in such a film, so that is unchecked. In crystalline ZnO, r²SCAN's harmonic H–H stretch was 1.4% under the one that measured lines imply."], "members": [{"member": "cell 1, site 114", "r²SCAN": -0.43, "HSE06": -0.41, "DD-PBE0": -0.42, "HISS": -0.47, "HSE06, relaxed": -0.41}, {"member": "cell 2, site 106", "r²SCAN": 0.21, "HISS": -0.02, "HSE06, relaxed": 0.21}, {"member": "cell 3, site 95", "r²SCAN": -0.32, "HSE06": -0.32, "DD-PBE0": -0.33, "HISS": -0.39, "HSE06, relaxed": -0.33}, {"member": "cell 5, site 146", "r²SCAN": -0.18, "HSE06": -0.19, "DD-PBE0": -0.2, "HISS": -0.34, "HSE06, relaxed": -0.19}]}, {"quantity": "the barrier of the lowest hop found at charge 0 (from one H on metal and a hydroxyl to H₂), in eV", "methods_and_checks": ["Plane-wave PAW DFT, in periodic amorphous cells of about 72 metal atoms that a learned potential quenched and r²SCAN relaxed. r²SCAN found the structures, and the hybrids are single points there. DD-PBE0 has 1/ε∞ of exact exchange, and HISS is a double range-separated hybrid. \"HSE06, relaxed\" is no single point, but has each structure converged again in HSE06. At each charge DFT relaxed starting structures about the site, and for a full shell that stayed there a learned potential proposed more. The lowest form at the site was taken, which needn't be the lowest in the cell. Where hops were searched, it then settled, step by step, into any lower minimum that it reaches with its electrons kept, either over less than 0.2 eV or, if that minimum is no hop away, by a way no higher than its lowest hop. Values are for the settled form unless they say otherwise. Only intact H₂ was searched, and a split pair may lie lower. Its turning is treated as a harmonic vibration, which is crude in a wide void. A hop moves an O or H by over 1.5 Å to another site, or changes what an H is bonded to. It keeps any trapped electrons at every minimum and saddle on its way, and in r²SCAN has a barrier back of at least 0.15 eV. Its barrier is r²SCAN's highest saddle over the start, with no zero-point energy or correction for images. Where it has several, those within 0.1 eV of that one were tested too, and some lower ones, as where its prefactor is large. Its rate adds the waiting time over any of them that lengthens the wait by a quarter or more in some method. An untested one may still be the slowest. A rate is along that one way, and counts no time in any minimum but the start. A hop's end may fall further. A single hop may be undone, so these aren't the activation energies of diffusion. A hop is a site's lowest of its sort in r²SCAN, even where the defect would sooner ionise. A site has no value where none of that sort was converged, and may have none where its search suggests a lower one, so those that have one needn't be typical. Nor has it one in a method in which the hop is shallow, with a filled level at its start or a counted saddle over the conduction edge or within 0.3 eV of it. Against the RPA at the same structures, 36 barriers of defects with H were on average 12% lower in r²SCAN, and 7 to 8% in HSE06 and DD-PBE0, while HISS's scattered by 12%. For 24 of bare vacancies, the root mean square difference was 5% in HSE06 and DD-PBE0, 10% in r²SCAN and 14% in HISS. Converged again in cells eight times as large, in r²SCAN at the lower cutoff, 61 barriers moved by 0.10 eV (root mean square; 12% of their mean), and most where the defect rearranges the film widely. Nine more had saddles whose filled level lay over r²SCAN's conduction edge or within 0.3 eV of it, and at least four of those ionised. Even with their electrons kept at the defect, the nine fell by 25% on average (17% in HSE06 at those structures), and two by over 75%. We found no measured barrier or rate that is known to be this defect's, so these values are unchecked. Models of films' anneals and transistors' drift that were built on like calculations have missed their tests against measurements."], "members": [{"member": "cell 1, site 114", "r²SCAN": 0.6, "HSE06": 0.69, "DD-PBE0": 0.69, "HISS": 0.74, "HSE06, relaxed": 0.69}, {"member": "cell 2, site 106", "r²SCAN": 0.22, "HSE06": 0.29, "DD-PBE0": 0.29, "HISS": 0.33, "HSE06, relaxed": 0.3}, {"member": "cell 3, site 95", "r²SCAN": 0.59, "HSE06": 0.72, "DD-PBE0": 0.73, "HISS": 0.8, "HSE06, relaxed": 0.74}, {"member": "cell 5, site 146", "r²SCAN": 0.95, "HSE06": 1.09, "DD-PBE0": 1.08, "HISS": 1.19, "HSE06, relaxed": 1.09}], "agreement": {"margin": 0.05, "all methods": {"on_each_member's_sign": {"agree": 4, "disagree": 0}, "on_each_pair's_order": {"agree": 5, "disagree": 0, "too_close_to_tell": 1}}, "HSE06 against r²SCAN": {"on_each_member's_sign": {"agree": 4, "disagree": 0}, "on_each_pair's_order": {"agree": 5, "disagree": 0, "too_close_to_tell": 1}, "mean_difference": 0.108, "mean_absolute_difference_as_percent_of_the_mean_size": 18.2, "mean_absolute_difference_in_changes_between_members_as_percent_of_their_mean_size": 11.4}, "DD-PBE0 against r²SCAN": {"on_each_member's_sign": {"agree": 4, "disagree": 0}, "on_each_pair's_order": {"agree": 5, "disagree": 0, "too_close_to_tell": 1}, "mean_difference": 0.108, "mean_absolute_difference_as_percent_of_the_mean_size": 18.2, "mean_absolute_difference_in_changes_between_members_as_percent_of_their_mean_size": 11.4}, "HISS against r²SCAN": {"on_each_member's_sign": {"agree": 4, "disagree": 0}, "on_each_pair's_order": {"agree": 5, "disagree": 0, "too_close_to_tell": 1}, "mean_difference": 0.175, "mean_absolute_difference_as_percent_of_the_mean_size": 29.7, "mean_absolute_difference_in_changes_between_members_as_percent_of_their_mean_size": 20.9}, "HSE06, relaxed against r²SCAN": {"on_each_member's_sign": {"agree": 4, "disagree": 0}, "on_each_pair's_order": {"agree": 5, "disagree": 0, "too_close_to_tell": 1}, "mean_difference": 0.115, "mean_absolute_difference_as_percent_of_the_mean_size": 19.5, "mean_absolute_difference_in_changes_between_members_as_percent_of_their_mean_size": 11.8}}}, {"quantity": "the barrier of the lowest hop found at charge 0 (the proton moves to another O), in eV", "methods_and_checks": ["Plane-wave PAW DFT, in periodic amorphous cells of about 72 metal atoms that a learned potential quenched and r²SCAN relaxed. r²SCAN found the structures, and the hybrids are single points there. DD-PBE0 has 1/ε∞ of exact exchange, and HISS is a double range-separated hybrid. \"HSE06, relaxed\" is no single point, but has each structure converged again in HSE06. At each charge DFT relaxed starting structures about the site, and for a full shell that stayed there a learned potential proposed more. The lowest form at the site was taken, which needn't be the lowest in the cell. Where hops were searched, it then settled, step by step, into any lower minimum that it reaches with its electrons kept, either over less than 0.2 eV or, if that minimum is no hop away, by a way no higher than its lowest hop. Values are for the settled form unless they say otherwise. Only intact H₂ was searched, and a split pair may lie lower. Its turning is treated as a harmonic vibration, which is crude in a wide void. A hop moves an O or H by over 1.5 Å to another site, or changes what an H is bonded to. It keeps any trapped electrons at every minimum and saddle on its way, and in r²SCAN has a barrier back of at least 0.15 eV. Its barrier is r²SCAN's highest saddle over the start, with no zero-point energy or correction for images. Where it has several, those within 0.1 eV of that one were tested too, and some lower ones, as where its prefactor is large. Its rate adds the waiting time over any of them that lengthens the wait by a quarter or more in some method. An untested one may still be the slowest. A rate is along that one way, and counts no time in any minimum but the start. A hop's end may fall further. A single hop may be undone, so these aren't the activation energies of diffusion. A hop is a site's lowest of its sort in r²SCAN, even where the defect would sooner ionise. A site has no value where none of that sort was converged, and may have none where its search suggests a lower one, so those that have one needn't be typical. Nor has it one in a method in which the hop is shallow, with a filled level at its start or a counted saddle over the conduction edge or within 0.3 eV of it. Against the RPA at the same structures, 36 barriers of defects with H were on average 12% lower in r²SCAN, and 7 to 8% in HSE06 and DD-PBE0, while HISS's scattered by 12%. For 24 of bare vacancies, the root mean square difference was 5% in HSE06 and DD-PBE0, 10% in r²SCAN and 14% in HISS. Converged again in cells eight times as large, in r²SCAN at the lower cutoff, 61 barriers moved by 0.10 eV (root mean square; 12% of their mean), and most where the defect rearranges the film widely. Nine more had saddles whose filled level lay over r²SCAN's conduction edge or within 0.3 eV of it, and at least four of those ionised. Even with their electrons kept at the defect, the nine fell by 25% on average (17% in HSE06 at those structures), and two by over 75%. We found no measured barrier or rate that is known to be this defect's, so these values are unchecked. Models of films' anneals and transistors' drift that were built on like calculations have missed their tests against measurements."], "members": [{"member": "cell 1, site 114", "r²SCAN": 0.91, "HSE06": 0.9, "DD-PBE0": 0.9, "HISS": 0.99, "HSE06, relaxed": 0.9}, {"member": "cell 3, site 95", "r²SCAN": 0.29, "HSE06": 0.37, "DD-PBE0": 0.37, "HISS": 0.48, "HSE06, relaxed": 0.38}, {"member": "cell 5, site 146", "r²SCAN": 0.68, "HSE06": 0.91, "DD-PBE0": 0.9, "HISS": 1.11, "HSE06, relaxed": 0.9}], "agreement": {"margin": 0.05, "all methods": {"on_each_member's_sign": {"agree": 3, "disagree": 0}, "on_each_pair's_order": {"agree": 2, "disagree": 1}}, "HSE06 against r²SCAN": {"on_each_member's_sign": {"agree": 3, "disagree": 0}, "on_each_pair's_order": {"agree": 2, "disagree": 0, "too_close_to_tell": 1}, "mean_difference": 0.1, "mean_absolute_difference_as_percent_of_the_mean_size": 17.0, "mean_absolute_difference_in_changes_between_members_as_percent_of_their_mean_size": 38.7}, "DD-PBE0 against r²SCAN": {"on_each_member's_sign": {"agree": 3, "disagree": 0}, "on_each_pair's_order": {"agree": 2, "disagree": 0, "too_close_to_tell": 1}, "mean_difference": 0.0967, "mean_absolute_difference_as_percent_of_the_mean_size": 16.5, "mean_absolute_difference_in_changes_between_members_as_percent_of_their_mean_size": 37.1}, "HISS against r²SCAN": {"on_each_member's_sign": {"agree": 3, "disagree": 0}, "on_each_pair's_order": {"agree": 2, "disagree": 1}, "mean_difference": 0.233, "mean_absolute_difference_as_percent_of_the_mean_size": 37.2, "mean_absolute_difference_in_changes_between_members_as_percent_of_their_mean_size": 56.5}, "HSE06, relaxed against r²SCAN": {"on_each_member's_sign": {"agree": 3, "disagree": 0}, "on_each_pair's_order": {"agree": 2, "disagree": 0, "too_close_to_tell": 1}, "mean_difference": 0.1, "mean_absolute_difference_as_percent_of_the_mean_size": 17.0, "mean_absolute_difference_in_changes_between_members_as_percent_of_their_mean_size": 37.1}}}, {"quantity": "the formation energy at charge 0, where H₂ stays whole, in eV", "methods_and_checks": ["Plane-wave PAW DFT, in periodic amorphous cells of about 72 metal atoms that a learned potential quenched and r²SCAN relaxed. r²SCAN found the structures, and the hybrids are single points there. DD-PBE0 has 1/ε∞ of exact exchange, and HISS is a double range-separated hybrid. \"HSE06, relaxed\" is no single point, but has each structure converged again in HSE06. At each charge DFT relaxed starting structures about the site, and for a full shell that stayed there a learned potential proposed more. The lowest form at the site was taken, which needn't be the lowest in the cell. Where hops were searched, it then settled, step by step, into any lower minimum that it reaches with its electrons kept, either over less than 0.2 eV or, if that minimum is no hop away, by a way no higher than its lowest hop. Values are for the settled form unless they say otherwise. Only intact H₂ was searched, and a split pair may lie lower. Its turning is treated as a harmonic vibration, which is crude in a wide void. A formation energy has the Fermi level at the conduction edge, counts O from ½O₂ and H from ½H₂ at rest, and has Kumagai and Oba's correction for a charge's images. A level (q/q′) is the Fermi level at which those charges tie. Levels are counted from the same method's conduction edge in the perfect cell, with its atoms at rest, so a negative one is in the gap and a positive one in the band. A site that has no such form, as one that traps nothing, has no value. From each method's conduction edge, 29 levels lay on average 0.57 eV higher in r²SCAN than in the RPA with G₀W₀'s edge, and 0.40 higher in HSE06 (19 and 14% of G₀W₀'s gap). DD-PBE0's and HISS's differed from the RPA's by 2 and 5% of it (root mean squares), though their gaps are 17% wider. In a larger sample r²SCAN's offset from the RPA was about 60% greater in Ga₂O₃ than in In-rich films, and HSE06's 35% (from seven and eight levels), so both probably understate a fall in levels with Ga. Shallow forms may ionise in a larger cell, and are commonest in films with little Ga. We found no measured energy of H₂ in such a film, so that is unchecked. In crystalline ZnO, r²SCAN's harmonic H–H stretch was 1.4% under the one that measured lines imply."], "members": [{"member": "cell 4, site 95", "r²SCAN": 0.21, "HSE06": 0.31, "DD-PBE0": 0.3, "HISS": 0.18, "HSE06, relaxed": 0.33}, {"member": "cell 6, site 111", "r²SCAN": 0.33, "HSE06": 0.43, "DD-PBE0": 0.42, "HISS": 0.34, "HSE06, relaxed": 0.43}, {"member": "cell 7, site 121", "r²SCAN": 0.2, "HSE06": 0.31, "DD-PBE0": 0.3, "HISS": 0.25, "HSE06, relaxed": 0.31}, {"member": "cell 8, site 117", "r²SCAN": 0.26, "HSE06": 0.38, "DD-PBE0": 0.37, "HISS": 0.31, "HSE06, relaxed": 0.38}], "agreement": {"margin": 0.05, "all methods": {"on_each_member's_sign": {"agree": 4, "disagree": 0}, "on_each_pair's_order": {"agree": 3, "disagree": 0, "too_close_to_tell": 3}}, "HSE06 against r²SCAN": {"on_each_member's_sign": {"agree": 4, "disagree": 0}, "on_each_pair's_order": {"agree": 3, "disagree": 0, "too_close_to_tell": 3}, "mean_difference": 0.107, "mean_absolute_difference_as_percent_of_the_mean_size": 43.0, "mean_absolute_difference_in_changes_between_members_as_percent_of_their_mean_size": 15.9}, "DD-PBE0 against r²SCAN": {"on_each_member's_sign": {"agree": 4, "disagree": 0}, "on_each_pair's_order": {"agree": 3, "disagree": 0, "too_close_to_tell": 3}, "mean_difference": 0.0975, "mean_absolute_difference_as_percent_of_the_mean_size": 39.0, "mean_absolute_difference_in_changes_between_members_as_percent_of_their_mean_size": 15.9}, "HISS against r²SCAN": {"on_each_member's_sign": {"agree": 4, "disagree": 0}, "on_each_pair's_order": {"agree": 3, "disagree": 0, "too_close_to_tell": 3}, "mean_difference": 0.02, "mean_absolute_difference_as_percent_of_the_mean_size": 14.0, "mean_absolute_difference_in_changes_between_members_as_percent_of_their_mean_size": 63.6}, "HSE06, relaxed against r²SCAN": {"on_each_member's_sign": {"agree": 4, "disagree": 0}, "on_each_pair's_order": {"agree": 3, "disagree": 0, "too_close_to_tell": 3}, "mean_difference": 0.112, "mean_absolute_difference_as_percent_of_the_mean_size": 45.0, "mean_absolute_difference_in_changes_between_members_as_percent_of_their_mean_size": 15.9}}}, {"quantity": "the barrier of the lowest hop found at charge 0 (from H₂ to one H on metal and a hydroxyl), in eV", "methods_and_checks": ["Plane-wave PAW DFT, in periodic amorphous cells of about 72 metal atoms that a learned potential quenched and r²SCAN relaxed. r²SCAN found the structures, and the hybrids are single points there. DD-PBE0 has 1/ε∞ of exact exchange, and HISS is a double range-separated hybrid. \"HSE06, relaxed\" is no single point, but has each structure converged again in HSE06. At each charge DFT relaxed starting structures about the site, and for a full shell that stayed there a learned potential proposed more. The lowest form at the site was taken, which needn't be the lowest in the cell. Where hops were searched, it then settled, step by step, into any lower minimum that it reaches with its electrons kept, either over less than 0.2 eV or, if that minimum is no hop away, by a way no higher than its lowest hop. Values are for the settled form unless they say otherwise. Only intact H₂ was searched, and a split pair may lie lower. Its turning is treated as a harmonic vibration, which is crude in a wide void. A hop moves an O or H by over 1.5 Å to another site, or changes what an H is bonded to. It keeps any trapped electrons at every minimum and saddle on its way, and in r²SCAN has a barrier back of at least 0.15 eV. Its barrier is r²SCAN's highest saddle over the start, with no zero-point energy or correction for images. Where it has several, those within 0.1 eV of that one were tested too, and some lower ones, as where its prefactor is large. Its rate adds the waiting time over any of them that lengthens the wait by a quarter or more in some method. An untested one may still be the slowest. A rate is along that one way, and counts no time in any minimum but the start. A hop's end may fall further. A single hop may be undone, so these aren't the activation energies of diffusion. A hop is a site's lowest of its sort in r²SCAN, even where the defect would sooner ionise. A site has no value where none of that sort was converged, and may have none where its search suggests a lower one, so those that have one needn't be typical. Nor has it one in a method in which the hop is shallow, with a filled level at its start or a counted saddle over the conduction edge or within 0.3 eV of it. Against the RPA at the same structures, 36 barriers of defects with H were on average 12% lower in r²SCAN, and 7 to 8% in HSE06 and DD-PBE0, while HISS's scattered by 12%. For 24 of bare vacancies, the root mean square difference was 5% in HSE06 and DD-PBE0, 10% in r²SCAN and 14% in HISS. Converged again in cells eight times as large, in r²SCAN at the lower cutoff, 61 barriers moved by 0.10 eV (root mean square; 12% of their mean), and most where the defect rearranges the film widely. Nine more had saddles whose filled level lay over r²SCAN's conduction edge or within 0.3 eV of it, and at least four of those ionised. Even with their electrons kept at the defect, the nine fell by 25% on average (17% in HSE06 at those structures), and two by over 75%. We found no measured barrier or rate that is known to be this defect's, so these values are unchecked. Models of films' anneals and transistors' drift that were built on like calculations have missed their tests against measurements."], "members": [{"member": "cell 4, site 95", "r²SCAN": 0.43, "HSE06": 0.44, "DD-PBE0": 0.45, "HISS": 0.55, "HSE06, relaxed": 0.44}, {"member": "cell 6, site 111", "r²SCAN": 0.57, "HSE06": 0.53, "DD-PBE0": 0.54, "HISS": 0.63, "HSE06, relaxed": 0.52}, {"member": "cell 7, site 121", "r²SCAN": 0.44, "HSE06": 0.45, "DD-PBE0": 0.46, "HISS": 0.5, "HSE06, relaxed": 0.46}, {"member": "cell 8, site 117", "r²SCAN": 0.72, "HSE06": 0.68, "DD-PBE0": 0.68, "HISS": 0.74, "HSE06, relaxed": 0.69}], "agreement": {"margin": 0.05, "all methods": {"on_each_member's_sign": {"agree": 4, "disagree": 0}, "on_each_pair's_order": {"agree": 5, "disagree": 0, "too_close_to_tell": 1}}, "HSE06 against r²SCAN": {"on_each_member's_sign": {"agree": 4, "disagree": 0}, "on_each_pair's_order": {"agree": 5, "disagree": 0, "too_close_to_tell": 1}, "mean_difference": -0.015, "mean_absolute_difference_as_percent_of_the_mean_size": 4.6, "mean_absolute_difference_in_changes_between_members_as_percent_of_their_mean_size": 20.0}, "DD-PBE0 against r²SCAN": {"on_each_member's_sign": {"agree": 4, "disagree": 0}, "on_each_pair's_order": {"agree": 5, "disagree": 0, "too_close_to_tell": 1}, "mean_difference": -0.0075, "mean_absolute_difference_as_percent_of_the_mean_size": 5.1, "mean_absolute_difference_in_changes_between_members_as_percent_of_their_mean_size": 23.0}, "HISS against r²SCAN": {"on_each_member's_sign": {"agree": 4, "disagree": 0}, "on_each_pair's_order": {"agree": 5, "disagree": 0, "too_close_to_tell": 1}, "mean_difference": 0.065, "mean_absolute_difference_as_percent_of_the_mean_size": 12.0, "mean_absolute_difference_in_changes_between_members_as_percent_of_their_mean_size": 30.0}, "HSE06, relaxed against r²SCAN": {"on_each_member's_sign": {"agree": 4, "disagree": 0}, "on_each_pair's_order": {"agree": 5, "disagree": 0, "too_close_to_tell": 1}, "mean_difference": -0.0125, "mean_absolute_difference_as_percent_of_the_mean_size": 5.1, "mean_absolute_difference_in_changes_between_members_as_percent_of_their_mean_size": 25.0}}}, {"quantity": "the barrier of the lowest hop found at charge 0 (H₂ moves to another place), in eV", "methods_and_checks": ["Plane-wave PAW DFT, in periodic amorphous cells of about 72 metal atoms that a learned potential quenched and r²SCAN relaxed. r²SCAN found the structures, and the hybrids are single points there. DD-PBE0 has 1/ε∞ of exact exchange, and HISS is a double range-separated hybrid. \"HSE06, relaxed\" is no single point, but has each structure converged again in HSE06. At each charge DFT relaxed starting structures about the site, and for a full shell that stayed there a learned potential proposed more. The lowest form at the site was taken, which needn't be the lowest in the cell. Where hops were searched, it then settled, step by step, into any lower minimum that it reaches with its electrons kept, either over less than 0.2 eV or, if that minimum is no hop away, by a way no higher than its lowest hop. Values are for the settled form unless they say otherwise. Only intact H₂ was searched, and a split pair may lie lower. Its turning is treated as a harmonic vibration, which is crude in a wide void. A hop moves an O or H by over 1.5 Å to another site, or changes what an H is bonded to. It keeps any trapped electrons at every minimum and saddle on its way, and in r²SCAN has a barrier back of at least 0.15 eV. Its barrier is r²SCAN's highest saddle over the start, with no zero-point energy or correction for images. Where it has several, those within 0.1 eV of that one were tested too, and some lower ones, as where its prefactor is large. Its rate adds the waiting time over any of them that lengthens the wait by a quarter or more in some method. An untested one may still be the slowest. A rate is along that one way, and counts no time in any minimum but the start. A hop's end may fall further. A single hop may be undone, so these aren't the activation energies of diffusion. A hop is a site's lowest of its sort in r²SCAN, even where the defect would sooner ionise. A site has no value where none of that sort was converged, and may have none where its search suggests a lower one, so those that have one needn't be typical. Nor has it one in a method in which the hop is shallow, with a filled level at its start or a counted saddle over the conduction edge or within 0.3 eV of it. Against the RPA at the same structures, 36 barriers of defects with H were on average 12% lower in r²SCAN, and 7 to 8% in HSE06 and DD-PBE0, while HISS's scattered by 12%. For 24 of bare vacancies, the root mean square difference was 5% in HSE06 and DD-PBE0, 10% in r²SCAN and 14% in HISS. Converged again in cells eight times as large, in r²SCAN at the lower cutoff, 61 barriers moved by 0.10 eV (root mean square; 12% of their mean), and most where the defect rearranges the film widely. Nine more had saddles whose filled level lay over r²SCAN's conduction edge or within 0.3 eV of it, and at least four of those ionised. Even with their electrons kept at the defect, the nine fell by 25% on average (17% in HSE06 at those structures), and two by over 75%. We found no measured barrier or rate that is known to be this defect's, so these values are unchecked. Models of films' anneals and transistors' drift that were built on like calculations have missed their tests against measurements."], "members": [{"member": "cell 4, site 95", "r²SCAN": 1.13, "HSE06": 1.14, "DD-PBE0": 1.14, "HISS": 1.19, "HSE06, relaxed": 1.13}, {"member": "cell 6, site 111", "r²SCAN": 0.49, "HSE06": 0.47, "DD-PBE0": 0.48, "HISS": 0.47, "HSE06, relaxed": 0.47}, {"member": "cell 8, site 117", "r²SCAN": 0.8, "HSE06": 0.77, "DD-PBE0": 0.78, "HISS": 0.77, "HSE06, relaxed": 0.77}], "agreement": {"margin": 0.05, "all methods": {"on_each_member's_sign": {"agree": 3, "disagree": 0}, "on_each_pair's_order": {"agree": 3, "disagree": 0}}, "HSE06 against r²SCAN": {"on_each_member's_sign": {"agree": 3, "disagree": 0}, "on_each_pair's_order": {"agree": 3, "disagree": 0}, "mean_difference": -0.0133, "mean_absolute_difference_as_percent_of_the_mean_size": 2.5, "mean_absolute_difference_in_changes_between_members_as_percent_of_their_mean_size": 6.3}, "DD-PBE0 against r²SCAN": {"on_each_member's_sign": {"agree": 3, "disagree": 0}, "on_each_pair's_order": {"agree": 3, "disagree": 0}, "mean_difference": -0.00667, "mean_absolute_difference_as_percent_of_the_mean_size": 1.7, "mean_absolute_difference_in_changes_between_members_as_percent_of_their_mean_size": 4.7}, "HISS against r²SCAN": {"on_each_member's_sign": {"agree": 3, "disagree": 0}, "on_each_pair's_order": {"agree": 3, "disagree": 0}, "mean_difference": 0.00333, "mean_absolute_difference_as_percent_of_the_mean_size": 4.5, "mean_absolute_difference_in_changes_between_members_as_percent_of_their_mean_size": 14.1}, "HSE06, relaxed against r²SCAN": {"on_each_member's_sign": {"agree": 3, "disagree": 0}, "on_each_pair's_order": {"agree": 3, "disagree": 0}, "mean_difference": -0.0167, "mean_absolute_difference_as_percent_of_the_mean_size": 2.1, "mean_absolute_difference_in_changes_between_members_as_percent_of_their_mean_size": 4.7}}}]}